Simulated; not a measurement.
{"formula": "Mg14CrVO16", "space_group": "P4/mmm", "property": "altermagnetism and spin splitting", "method": {"name": "r²SCAN+U (U = 1 eV on Cr and 1 eV on V)", "program": "dft", "known_error": "Its classing of a given order agreed with a second analysis for all 137 antiferromagnets in our tests, so it is as sure as the calculated order and structure."}, "notes": ["In the calculated order, spins are opposed in all of the Cr–Cr pairs at 4.19 Å and in all of the V–V pairs at 4.19 Å. The real crystal's pattern can be another.", "The remaining notes are on the crystal's structure and ground state.", "In our tests on oxides, the gap in r²SCAN with a U missed measured ones by 0.5 eV on average, and was about as often too wide as too narrow.", "r²SCAN+U can choose the wrong magnetic order, or give one to a crystal that really has none."], "caution": "The crystal's structure or ground state is in some doubt; see the notes after the results.", "values": {"is_altermagnet": false, "largest_spin_moment_within_a_sphere_μB": 3.17}, "structure": {"cell": {"a": 8.494, "c": 4.191}, "sites": [["Mg", "2e", 0, 0.5, 0.5], ["Mg", "4k", 0.2503, 0.2503, 0.5], ["Mg", "4l", 0.2537, 0, 0], ["Mg", "4n", 0.2495, 0.5, 0], ["Cr", "1b", 0, 0, 0.5], ["V", "1d", 0.5, 0.5, 0.5], ["O", "1a", 0, 0, 0], ["O", "1c", 0.5, 0.5, 0], ["O", "2f", 0, 0.5, 0], ["O", "4j", 0.2497, 0.2497, 0], ["O", "4m", 0.2582, 0, 0.5], ["O", "4o", 0.2465, 0.5, 0.5]], "relaxed_in": "r²SCAN+U (U = 1 eV on Cr and 1 eV on V)", "starting_structure": "a calculated one from the Materials Project"}, "ground_state": {"method": "r²SCAN+U", "program": "dft", "energy_above_hull_meV_per_atom": 45, "magnetic_order": "antiferromagnetic"}, "notes_on_the_results": {"notes": ["It isn't an altermagnet, since a translation takes one spin's atoms to the other's, which makes the two spins' bands the same at every k-point. None of the orders that were searched is one.", "The remaining notes are on the crystal's structure and ground state.", "The lowest calculated mixture of competing phases rests on the fitted energy of Cr, with which that metal's compounds are usually off by 0.1 eV for each of its atoms, and seldom by over 0.3. Alloys and other metal-rich compounds of Cr are left out in r²SCAN+U, and one of them might lower the mixture."]}}